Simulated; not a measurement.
{"fragment": "Ta(NH)F5", "formula": "TaHNF5", "face": "ε-TaN(10-11)", "about": "Part of a network of reactions for the thermal atomic layer deposition of TaN on itself. The slab was cut from the crystal at rev-vdW-DF2's lattice (a = 5.210, c = 2.913 Å), and is 9.2 Å thick, with its lowest 58% of atoms held and N outermost. In rev-vdW-DF2 it had the lowest surface energy of 12 endings with the film's own formula, of 4 low-index faces that aren't polar, each in its smallest cell. In rev-vdW-DF2's tests of this slab with Cl, CO and an adatom, a finer k-mesh than the energies' moved an energy of adsorption by up to 0.02 eV (0.7%), a wider cell (where the site was the same) by 0.006 eV (0.3%), and more held layers by 0.03 eV (1.1%), where the percentages are of those energies' mean size. Vibrations are taken on a rigid slab, so by the reduced mass the stretch of a bond to one of its N, other than H's, can be a quarter or more too low. The film is taken to be this form of the crystal, though it may grow in another, or be amorphous.", "method": "Plane-wave PAW DFT. rev-vdW-DF2 made the structures and vibrations, from starts that learned potentials proposed, and r²SCAN+rVV10, optB88-vdW and RPBE are single points on those structures. optB88-vdW is close kin to rev-vdW-DF2, so their agreement shows little, and RPBE has no dispersion, so it binds large fragments too weakly. A star marks what is adsorbed. Each fragment is alone in its cell on a clean face, where a film that grows is crowded and rough. Energies are electronic, with no zero-point energy unless they say so. The slab is Ta48N48, with its lowest 56 atoms held, in a cell of 1.12 nm² by 25 Å, with a dipole correction. Its k-mesh is 2×2 shifted for structures and 3×3 shifted for energies, which are extrapolated from a Gaussian smearing of 0.2 eV. Each energy had a search for lower electronic states. rev-vdW-DF2's also tested for a magnet, and the other methods have spin only where it found one. Free molecules and solids were relaxed in rev-vdW-DF2 too, in cells and meshes of their own, and each method has one cutoff for them and the slab. Atoms count as bonded within 1.22 times the sum of their covalent radii plus 0.1 Å, and hollows of different stacking aren't told apart. Wavenumbers are with the slab held still, so by the reduced mass the stretch of a bond to one of its atoms is too low, by up to about half where that atom is much the lighter.", "search": "The learned potential PET-MAD relaxed 112 starts, which were made by docking it at random sites. It then tried 96 changes to the lowest. Another learned potential relaxed 144 more starts. DFT relaxed 5 of the proposed structures.", "known_errors": ["Against 9 binding energies of H, O and small molecules on Ru, Rh and Ir, derived from measurements, the mean absolute error was 0.33 eV (29% of the mean size) in rev-vdW-DF2, 0.49 (43%) in r²SCAN+rVV10, 0.33 (29%) in optB88-vdW and 0.29 (25%) in RPBE. In rev-vdW-DF2, all of them were too strong. RPBE's error is mostly that of NH₃ and two alkanes, which it binds too weakly or not at all. In rev-vdW-DF2, 7 differences between them of over 0.2 eV (0.61 on average) were 25% off, and 100% had the right sign. So rev-vdW-DF2 missed our pass mark (0.2 eV and 25%, with differences under 50% off and 85% right in sign). Trends between faces are barely tested. No measured case had a halogen, a precursor or a large ligand, or was on Mo or a compound.", "In all 26 whole reactions that were checked against tabulated enthalpies (of metal halides, carbonyls and RuO₄), all four methods put the way from the gaseous precursor to the film too far uphill, by a mean 1.6 to 1.9 eV a molecule (47% to 57% of the mean size). Their spread doesn't show this error, and how it's shared among the steps is unknown.", "A random 75 early fragments were searched again, about three times as hard and from another seed. In rev-vdW-DF2 that found a state over 0.1 eV lower (3% of a mean formation energy) in 6 of them, by at most 0.8 eV. The larger ones among them had had about 50 to 65 starts on PET-MAD, where later ones have 112."], "first_starts_that_became_something_else_on_PET-MAD": {"Ta(NH)F4* + F*": 39, "Ta(NH)F3* + 2 F*": 35, "TaF5* + NH*": 2, "TaF4* + NH* + F*": 1}, "formation_energy_eV": {"reaction": "Ta(solid) + 5 HF(g) + NH3(g) → Ta(NH)F5* + 3.5 H2(g)", "rev-vdW-DF2": -9.71, "r²SCAN+rVV10": -10.77, "optB88-vdW": -10.33, "RPBE": -7.63, "range": "3.14 eV, 33% of their mean size (1.06 eV without RPBE)", "signs": "agree"}, "in_rev-vdW-DF2": {"bonded": "Ta to 4 Ta; F to 2 Ta; F to 1 Ta (×2); N to 2 Ta", "bonds_to_the_slab_Å": {"Ta1–Ta(s)": [3.18, 3.26, 3.27, 3.6], "F3–Ta(s)": [2.13, 2.31], "F4–Ta(s)": [2.08], "F5–Ta(s)": [2.25], "N7–Ta(s)": [2.16, 2.2]}, "own_bonds_Å": {"Ta1–F2": 1.87, "Ta1–F3": 2.31, "Ta1–F4": 2.1, "Ta1–F5": 2.02, "Ta1–F6": 1.88, "Ta1–N7": 2.02, "N7–H8": 1.03}, "bader_charge_e": -1.79, "bader_charges_e": {"Ta1": 2.61, "F2": -0.61, "F3": -0.73, "F4": -0.71, "F5": -0.7, "F6": -0.63, "N7": -1.39, "H8": 0.36}, "work_function_eV": {"clean": 4.28, "with_it": 4.92}, "d_band_centre_of_the_bonded_atoms_when_clean_eV": 0.9, "largest_move_of_a_slab_atom_Å": 0.18, "wavenumbers_cm-1": "55 85 98 119 138 156 216 235 259 283 312 323 372 410 420 468 472 521 621 634 657 706 1002 3317", "poses_and_their_eV_above_it_on_the_structures_mesh": [["Ta to 4 Ta; F to 2 Ta; F to 1 Ta (×2); N to 2 Ta", 0.0], ["Ta to 2 N and 4 Ta; F to 1 Ta (×3); N to 2 Ta", 0.46], ["Ta to 1 N and 1 Ta; F to 1 Ta (×2); N to 2 Ta", 0.78]], "structure_Å": "Ta1 0.00 0.00 1.74; F2 -0.58 1.05 3.18; F3 -1.17 1.75 0.81; F4 -0.19 -2.08 1.53; F5 -1.96 -0.40 1.45; F6 1.46 -0.56 2.78; N7 1.17 1.27 0.68; H8 2.06 1.46 1.16; Ta(s) 1.43 0.22 -1.20; Ta(s) -2.02 0.23 -0.71; Ta(s) 0.15 2.85 -0.46; Ta(s) 0.16 -2.36 -0.50"}, "doubts": ["Some of these results are doubtful; see the notes after them."], "notes_on_the_results": {"doubts": ["In DFT 2 of its 5 starts didn't stay whole, and the lowest of those became Ta(NH)F4* + F*, so this minimum may be a high and short-lived one, whose energy is no guide to how strongly the face binds it."]}, "run_times": ["a search for a fragment's poses with the learned potential PET-MAD (104 atoms): 806 s on 16 vCPUs (Intel Xeon).", "relaxations with a learned potential, and not DFT (104 atoms): 31 s on one shared H100.", "rev-vdW-DF2 relaxation of a slab, 6 runs (96 to 104 atoms): 72 to 1,100 s each on 16 vCPUs (AMD EPYC, Intel Xeon).", "rev-vdW-DF2 single point on a slab, with a search for lower electronic states, 3 runs (96 to 104 atoms): 51 to 1,028 s each on 16 vCPUs (AMD EPYC, Intel Xeon).", "r²SCAN+rVV10 single point on a slab, with a search for lower electronic states, 2 runs (96 to 104 atoms): 264 to 514 s each on 16 vCPUs (AMD EPYC, Intel Xeon).", "optB88-vdW single point on a slab, with a search for lower electronic states, 2 runs (96 to 104 atoms): 78 to 113 s each on 16 vCPUs (AMD EPYC).", "RPBE single point on a slab, with a search for lower electronic states, 2 runs (96 to 104 atoms): 68 to 153 s each on 16 vCPUs (AMD EPYC, Intel Xeon).", "rev-vdW-DF2 force constants of an adsorbate by finite differences in the DFT code, 2 runs (104 atoms): 581 to 1,435 s each on 16 vCPUs (Intel Xeon)."]}